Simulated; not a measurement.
{"formula": "ZnIn2SnF6", "space_group": "R-3", "property": "relaxed structure and formation energy", "method": {"name": "r²SCAN", "program": "dft", "known_error": "On oxides and halides in our tests, it missed measured formation enthalpies by 0.07 eV per atom and volumes by 1% on average. Its competing phases and elements may have used any of our builds. Put on one zero, their energies agreed within 0.13 meV per atom in nine of ten, but about one magnetic run in fifty ended in another state."}, "notes": ["A learned potential took the relaxation's first steps, and DFT finished it. No distortion of lower symmetry was looked for, except any that an order of spins or orbitals brings, so the crystal may be unstable against one.", "The values with spin–orbit coupling rest on a further run, with no atom moved. All the others leave it out.", "The hull is built from a list of measured and predicted phases of these elements, in the same method. Most of those were relaxed by a learned potential and then loosely by DFT, which in a few left the potential's cell as it was.", "Our list of phases has no other structure of this formula, so none was compared.", "The gap of a halide in r²SCAN is typically 25 to 35% too narrow, by our tests."], "values": {"formation_energy_eV_per_atom": -2.163, "energy_above_hull_meV_per_atom": 113, "cohesive_energy_eV_per_atom": 3.64, "band_gap_eV": 2.22, "gap_is_direct": false, "least_direct_gap_eV": 2.42, "density_g_per_cm3": 5.47, "volume_Å3_per_atom": 16.01, "magnetic_order": "none", "formation_energy_with_spin_orbit_eV_per_atom": -2.157, "band_gap_with_spin_orbit_eV": 2.19, "least_direct_gap_with_spin_orbit_eV": 2.4, "dimensions_of_bonding": 3, "is_polar": false, "nearest_neighbours_Å": {"Zn–F": 2.04, "In–F": 2.35, "Sn–F": 2.53}, "neighbours": {"Zn": "6 F at 2.04 Å [ZnF₆ octahedron, angles 82 to 98°]", "In": "6 F (3 at 2.35 and 3 at 2.82 Å)", "Sn": "6 F at 2.53 Å", "F": "1 Zn at 2.04 Å, 2 In at 2.35 and 2.82 Å and 1 Sn at 2.53 Å"}, "shortest_distances_of_other_pairs_Å": {"Zn–In": 3.1, "In–Sn": 3.29}, "lowest_mixture_of_other_formulas": [{"formula": "InF2", "space_group": "C2/c", "share_of_atoms": 0.6, "formation_energy_eV_per_atom": -2.498, "structure_is_from": "Alexandria"}, {"formula": "ZnF2", "space_group": "P4_2/mnm", "share_of_atoms": 0.3, "formation_energy_eV_per_atom": -2.591, "structure_is_from": "the Materials Project"}, {"formula": "Sn", "share_of_atoms": 0.1}], "energy_above_that_mixture_meV_per_atom": 113}, "structure": {"cell": {"a": 6.589, "c": 12.777}, "sites": [["Zn", "3a", 0, 0, 0], ["In", "6c", 0, 0, 0.2426], ["Sn", "3b", 0, 0, 0.5], ["F", "18f", 0.0506, 0.2561, 0.1046]], "relaxed_in": "r²SCAN", "before_relaxation": {"source": "a calculated one from the Alexandria database", "space_group": "R-3", "cell": {"a": 6.647, "c": 13.205}, "sites": [["Zn", "3a", 0, 0, 0], ["In", "6c", 0, 0, 0.2421], ["Sn", "3b", 0, 0, 0.5], ["F", "18f", 0.0598, 0.2655, 0.1006]]}}, "notes_on_the_results": {"notes": ["Through its 6 F, Zn shares faces with 2 In, and corners with 6 In and 6 Sn. Through its 6 F, In shares a face with 1 Zn, edges with 3 In and 3 Sn, and corners with 3 Zn. Through its 6 F, Sn shares edges with 6 In, and corners with 6 Zn.", "The formation energy is relative to hcp Zn, tetragonal In, grey Sn and F₂ molecules.", "No moments survive from a start with parallel spins.", "The band gap is indirect, from a point near k = (0, 0, 0.78) to a point near k = (0.32, 0.35, 0.54). The least direct gap lies at a point near k = (0.3, 0.34, 0.56). Here k is in the reciprocal axes of the conventional cell."]}, "run_times": {"relaxation_and_ground_state": ["The learned potential PET-MAD, first guess at the structure, which DFT may not use (10 atoms): 12 s on 4 vCPUs (Intel Xeon).", "r²SCAN single point, 2 runs (10 atoms): 7 s (50 k-points) and 9 s (4×4×4 k-mesh, spin-polarised) on 4 vCPUs (AMD EPYC).", "r²SCAN relaxation (10 atoms, 4×4×4 k-mesh, 8 steps): 14 s on 4 vCPUs (AMD EPYC).", "r²SCAN relaxation (10 atoms, 7×7×7 k-mesh, 2 steps): 8 s on 16 vCPUs (AMD EPYC).", "r²SCAN single point with band energies, 3 runs (10 atoms, 4×4×4 k-mesh): from 8 s (bands at 19 k-points) to 13 s (bands at 72 k-points) on 4 vCPUs (AMD EPYC), summing to 32 s.", "r²SCAN+SOC single point with band energies (10 atoms, 50 k-points, bands at 12 k-points): 7 s on 16 vCPUs (AMD EPYC).", "Together these used 8.9 vCPU-minutes."]}}